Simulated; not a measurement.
{"material": "amorphous Nb₀.₇Mg₀.₃O₂.₀₅ on 4H-SiC", "family": "amorphous insulators on GaN and silicon carbide", "design": {"channel": "4H-SiC", "host": "Nb", "guest": "Mg", "share": 0.3, "nitrogen": 0}, "what": "one periodic stack of amorphous Nb₀.₇Mg₀.₃O₂.₀₅ and 4H-SiC(0001), with two interfaces", "formula": "Mg9Nb22C120H24O76Si120", "method": "Quenched from the melt with the learned potential PET-MAD, and partly relaxed in r²SCAN with the channel's inner planes held. The barriers use this stack's line-up, HSE06 edges for the channel, and dielectric-dependent PBE0 edges for the vibrating glass. The channel is two mirrored halves, whose backs are capped with hydrogen and face each other across a gap.", "check_against_measurements": {"summary": "Barriers for holes were compared with 18 photoemission values from three groups, mostly of simple oxides on GaN. A change of insulator within one group's values was 0.63 eV off, against 1.03 eV for predicting no change, but among the metal oxides alone it was hardly better than predicting no change. Barriers for electrons failed the same check (1.6 eV off, no better than no change), and oxynitrides, the interface's own dipole and the other properties are unchecked.", "properties": {"barrier for holes": {"bar": "missed, with an error in a change of 0.63 eV, where 0.5 was allowed and predicting no change gives 1.03", "least_change_taken_as_resolved": "0.65 eV"}}, "failed": {"barrier for electrons": "an error in a change of 1.63 eV, against a bar of 0.50 and 1.60 for predicting no change"}}, "known_limit": "Against 12 measured cases on GaN and SiC, ten of this method's conduction edges were within about 0.8 eV, as often high as low. MgO's was about 3 eV too low, and that of an oxide of Al and Ti 1.5 eV too high. So a change in the barrier for electrons between insulators was no better than predicting none.", "caveats": ["By our own rule, a cell is partly crystallised if its cations' strongest Bragg peak is over half a perfect crystal's. Glassy ones have 0.15 to 0.4 of it, and some lie between.", "The hybrid's gaps of these glasses can miss those of real films by about 2 eV either way. Silica's is 9.9 eV against a measured 8.9 (Afanas'ev and Stesmans, 2000), and MgO's barriers on GaN are 2.3 eV for holes and 0.1 for electrons, against a measured 1.2 and 2.8 (Supardan and colleagues, 2019)."], "quench_ps": 14.4, "partly_crystallised": false, "strongest_bragg_peak_of_the_cations": 0.343, "barriers_ev": {"electrons": -0.582, "holes": 2.991}, "r2scan_gap_at_one_k_point_ev": 0.986, "largest_force_left_ev_angstrom": 0.067, "structure_from_learned_potential": {"lattice_angstrom": [[9.228, 5.328, 0.0], [-9.228, 5.328, 0.0], [0.0, 0.0, 44.987]], "sites_fractional": [["Si", 0.0034, 0.5055, 0.6074], ["Si", 0.1682, 0.8374, 0.6105], ["Si", 0.0017, 0.0038, 0.6102], ["Si", 0.1697, 0.3358, 0.6107], ["Si", 0.3366, 0.6695, 0.6085], ["Si", 0.336, 0.1702, 0.61], ["Si", 0.5047, 0.5058, 0.6085], ["Si", 0.6624, 0.8374, 0.6111], ["Si", 0.501, 0.0076, 0.6093], ["Si", 0.6714, 0.339, 0.6088], ["Si", 0.8341, 0.6716, 0.6087], ["Si", 0.838, 0.1781, 0.6109], ["C", 0.17, 0.6711, 0.5948], ["C", 0.3343, 0.0045, 0.5953], ["C", 0.1687, 0.1686, 0.5958], ["C", 0.3361, 0.5022, 0.5951], ["C", 0.5004, 0.8396, 0.5953], ["C", 0.5029, 0.3368, 0.5953], ["C", 0.6683, 0.6738, 0.5951], ["C", 0.8333, 0.0052, 0.5976], ["C", 0.6698, 0.1717, 0.5953], ["C", 0.8352, 0.5048, 0.5945], ["C", 0.0009, 0.8374, 0.5957], ["C", 0.0042, 0.3379, 0.5952], ["Si", 0.1674, 0.6676, 0.5533], ["Si", 0.3332, 0.0007, 0.5536], ["Si", 0.1671, 0.1667, 0.5538], ["Si", 0.3334, 0.4999, 0.5534], ["Si", 0.5001, 0.8346, 0.5535], ["Si", 0.5002, 0.3335, 0.5534], ["Si", 0.6668, 0.6683, 0.5534], ["Si", 0.833, 0.0009, 0.5544], ["Si", 0.6673, 0.1674, 0.5535], ["Si", 0.8333, 0.5006, 0.5529], ["Si", 0.0003, 0.8342, 0.5537], ["Si", 0.0008, 0.3337, 0.5535], ["C", 0.1667, 0.5, 0.5393], ["C", 0.3333, 0.8333, 0.5393], ["C", 0.1667, 1.0, 0.5393], ["C", 0.3333, 0.3333, 0.5393], ["C", 0.5, 0.6667, 0.5393], ["C", 0.5, 0.1667, 0.5393], ["C", 0.6667, 0.5, 0.5393], ["C", 0.8333, 0.8333, 0.5393], ["C", 0.6667, 1.0, 0.5393], ["C", 0.8333, 0.3333, 0.5393], ["C", 0.0, 0.6667, 0.5393], ["C", 0.0, 0.1667, 0.5393], ["Si", 0.1667, 0.5, 0.4972], ["Si", 0.3333, 0.8333, 0.4972], ["Si", 0.1667, 1.0, 0.4972], ["Si", 0.3333, 0.3333, 0.4972], ["Si", 0.5, 0.6667, 0.4972], ["Si", 0.5, 0.1667, 0.4972], ["Si", 0.6667, 0.5, 0.4972], ["Si", 0.8333, 0.8333, 0.4972], ["Si", 0.6667, 1.0, 0.4972], ["Si", 0.8333, 0.3333, 0.4972], ["Si", 0.0, 0.6667, 0.4972], ["Si", 0.0, 0.1667, 0.4972], ["C", 0.1667, 0.6667, 0.4832], ["C", 0.3333, 0.0, 0.4832], ["C", 0.1667, 0.1667, 0.4832], ["C", 0.3333, 0.5, 0.4832], ["C", 0.5, 0.8333, 0.4832], ["C", 0.5, 0.3333, 0.4832], ["C", 0.6667, 0.6667, 0.4832], ["C", 0.8333, 0.0, 0.4832], ["C", 0.6667, 0.1667, 0.4832], ["C", 0.8333, 0.5, 0.4832], ["C", 0.0, 0.8333, 0.4832], ["C", 0.0, 0.3333, 0.4832], ["Si", 0.1667, 0.6667, 0.4412], ["Si", 0.3333, 0.0, 0.4412], ["Si", 0.1667, 0.1667, 0.4412], ["Si", 0.3333, 0.5, 0.4412], ["Si", 0.5, 0.8333, 0.4412], ["Si", 0.5, 0.3333, 0.4412], ["Si", 0.6667, 0.6667, 0.4412], ["Si", 0.8333, 0.0, 0.4412], ["Si", 0.6667, 0.1667, 0.4412], ["Si", 0.8333, 0.5, 0.4412], ["Si", 0.0, 0.8333, 0.4412], ["Si", 0.0, 0.3333, 0.4412], ["C", 1.0, 0.5, 0.4274], ["C", 0.1667, 0.8333, 0.4274], ["C", 0.0, 0.0, 0.4274], ["C", 0.1667, 0.3333, 0.4274], ["C", 0.3333, 0.6667, 0.4274], ["C", 0.3333, 0.1667, 0.4274], ["C", 0.5, 0.5, 0.4274], ["C", 0.6667, 0.8333, 0.4274], ["C", 0.5, 1.0, 0.4274], ["C", 0.6667, 0.3333, 0.4274], ["C", 0.8333, 0.6667, 0.4274], ["C", 0.8333, 0.1667, 0.4274], ["Si", 1.0, 0.5, 0.3853], ["Si", 0.1667, 0.8333, 0.3853], ["Si", 0.0, 0.0, 0.3853], ["Si", 0.1667, 0.3333, 0.3853], ["Si", 0.3333, 0.6667, 0.3853], ["Si", 0.3333, 0.1667, 0.3853], ["Si", 0.5, 0.5, 0.3853], ["Si", 0.6667, 0.8333, 0.3853], ["Si", 0.5, 1.0, 0.3853], ["Si", 0.6667, 0.3333, 0.3853], ["Si", 0.8333, 0.6667, 0.3853], ["Si", 0.8333, 0.1667, 0.3853], ["C", 0.1667, 0.6667, 0.3713], ["C", 0.3333, 0.0, 0.3713], ["C", 0.1667, 0.1667, 0.3713], ["C", 0.3333, 0.5, 0.3713], ["C", 0.5, 0.8333, 0.3713], ["C", 0.5, 0.3333, 0.3713], ["C", 0.6667, 0.6667, 0.3713], ["C", 0.8333, 0.0, 0.3713], ["C", 0.6667, 0.1667, 0.3713], ["C", 0.8333, 0.5, 0.3713], ["C", 0.0, 0.8333, 0.3713], ["C", 0.0, 0.3333, 0.3713], ["H", 0.1667, 0.6667, 0.3475], ["H", 0.3333, 0.0, 0.3475], ["H", 0.1667, 0.1667, 0.3475], ["H", 0.3333, 0.5, 0.3475], ["H", 0.5, 0.8333, 0.3475], ["H", 0.5, 0.3333, 0.3475], ["H", 0.6667, 0.6667, 0.3475], ["H", 0.8333, 0.0, 0.3475], ["H", 0.6667, 0.1667, 0.3475], ["H", 0.8333, 0.5, 0.3475], ["H", 0.0, 0.8333, 0.3475], ["H", 0.0, 0.3333, 0.3475], ["Si", 0.9959, 0.499, 0.0006], ["Si", 0.1673, 0.8382, 0.0001], ["Si", 0.9968, 0.0002, 0.0004], ["Si", 0.1653, 0.338, 0.9989], ["Si", 0.337, 0.6694, 0.0002], ["Si", 0.3345, 0.1676, 0.0005], ["Si", 0.4965, 0.498, 0.0005], ["Si", 0.6661, 0.8376, 0.0009], ["Si", 0.4972, 0.9991, 0.0001], ["Si", 0.6654, 0.3377, 0.0001], ["Si", 0.8339, 0.6662, 0.0], ["Si", 0.8349, 0.1673, 0.9997], ["C", 0.1667, 0.6684, 0.0125], ["C", 0.3334, 0.0017, 0.0146], ["C", 0.1663, 0.1687, 0.0127], ["C", 0.3326, 0.5015, 0.0143], ["C", 0.4998, 0.8355, 0.0149], ["C", 0.4987, 0.3338, 0.0147], ["C", 0.6656, 0.6677, 0.0128], ["C", 0.8326, 0.0013, 0.0149], ["C", 0.666, 0.1681, 0.0125], ["C", 0.8319, 0.5006, 0.015], ["C", 0.9995, 0.8345, 0.0138], ["C", 0.9988, 0.3343, 0.0143], ["Si", 0.1667, 0.667, 0.0555], ["Si", 0.3334, 0.0003, 0.0562], ["Si", 0.1666, 0.1673, 0.0554], ["Si", 0.333, 0.5001, 0.0559], ["Si", 0.5, 0.8337, 0.0563], ["Si", 0.4997, 0.3333, 0.0562], ["Si", 0.6665, 0.6668, 0.0556], ["Si", 0.8332, 0.0004, 0.0563], ["Si", 0.6667, 0.167, 0.0554], ["Si", 0.833, 0.4998, 0.0563], ["Si", 0.9999, 0.8335, 0.0559], ["Si", 0.9997, 0.3333, 0.0559], ["C", 0.1667, 0.5, 0.0698], ["C", 0.3333, 0.8333, 0.0698], ["C", 0.1667, 1.0, 0.0698], ["C", 0.3333, 0.3333, 0.0698], ["C", 0.5, 0.6667, 0.0698], ["C", 0.5, 0.1667, 0.0698], ["C", 0.6667, 0.5, 0.0698], ["C", 0.8333, 0.8333, 0.0698], ["C", 0.6667, 1.0, 0.0698], ["C", 0.8333, 0.3333, 0.0698], ["C", 0.0, 0.6667, 0.0698], ["C", 0.0, 0.1667, 0.0698], ["Si", 0.1667, 0.5, 0.1119], ["Si", 0.3333, 0.8333, 0.1119], ["Si", 0.1667, 1.0, 0.1119], ["Si", 0.3333, 0.3333, 0.1119], ["Si", 0.5, 0.6667, 0.1119], ["Si", 0.5, 0.1667, 0.1119], ["Si", 0.6667, 0.5, 0.1119], ["Si", 0.8333, 0.8333, 0.1119], ["Si", 0.6667, 1.0, 0.1119], ["Si", 0.8333, 0.3333, 0.1119], ["Si", 0.0, 0.6667, 0.1119], ["Si", 0.0, 0.1667, 0.1119], ["C", 0.1667, 0.6667, 0.126], ["C", 0.3333, 0.0, 0.126], ["C", 0.1667, 0.1667, 0.126], ["C", 0.3333, 0.5, 0.126], ["C", 0.5, 0.8333, 0.126], ["C", 0.5, 0.3333, 0.126], ["C", 0.6667, 0.6667, 0.126], ["C", 0.8333, 0.0, 0.126], ["C", 0.6667, 0.1667, 0.126], ["C", 0.8333, 0.5, 0.126], ["C", 0.0, 0.8333, 0.126], ["C", 0.0, 0.3333, 0.126], ["Si", 0.1667, 0.6667, 0.1679], ["Si", 0.3333, 0.0, 0.1679], ["Si", 0.1667, 0.1667, 0.1679], ["Si", 0.3333, 0.5, 0.1679], ["Si", 0.5, 0.8333, 0.1679], ["Si", 0.5, 0.3333, 0.1679], ["Si", 0.6667, 0.6667, 0.1679], ["Si", 0.8333, 0.0, 0.1679], ["Si", 0.6667, 0.1667, 0.1679], ["Si", 0.8333, 0.5, 0.1679], ["Si", 0.0, 0.8333, 0.1679], ["Si", 0.0, 0.3333, 0.1679], ["C", 1.0, 0.5, 0.1818], ["C", 0.1667, 0.8333, 0.1818], ["C", 0.0, 0.0, 0.1818], ["C", 0.1667, 0.3333, 0.1818], ["C", 0.3333, 0.6667, 0.1818], ["C", 0.3333, 0.1667, 0.1818], ["C", 0.5, 0.5, 0.1818], ["C", 0.6667, 0.8333, 0.1818], ["C", 0.5, 1.0, 0.1818], ["C", 0.6667, 0.3333, 0.1818], ["C", 0.8333, 0.6667, 0.1818], ["C", 0.8333, 0.1667, 0.1818], ["Si", 1.0, 0.5, 0.2239], ["Si", 0.1667, 0.8333, 0.2239], ["Si", 0.0, 0.0, 0.2239], ["Si", 0.1667, 0.3333, 0.2239], ["Si", 0.3333, 0.6667, 0.2239], ["Si", 0.3333, 0.1667, 0.2239], ["Si", 0.5, 0.5, 0.2239], ["Si", 0.6667, 0.8333, 0.2239], ["Si", 0.5, 1.0, 0.2239], ["Si", 0.6667, 0.3333, 0.2239], ["Si", 0.8333, 0.6667, 0.2239], ["Si", 0.8333, 0.1667, 0.2239], ["C", 0.1667, 0.6667, 0.2379], ["C", 0.3333, 0.0, 0.2379], ["C", 0.1667, 0.1667, 0.2379], ["C", 0.3333, 0.5, 0.2379], ["C", 0.5, 0.8333, 0.2379], ["C", 0.5, 0.3333, 0.2379], ["C", 0.6667, 0.6667, 0.2379], ["C", 0.8333, 0.0, 0.2379], ["C", 0.6667, 0.1667, 0.2379], ["C", 0.8333, 0.5, 0.2379], ["C", 0.0, 0.8333, 0.2379], ["C", 0.0, 0.3333, 0.2379], ["H", 0.1667, 0.6667, 0.2617], ["H", 0.3333, 0.0, 0.2617], ["H", 0.1667, 0.1667, 0.2617], ["H", 0.3333, 0.5, 0.2617], ["H", 0.5, 0.8333, 0.2617], ["H", 0.5, 0.3333, 0.2617], ["H", 0.6667, 0.6667, 0.2617], ["H", 0.8333, 0.0, 0.2617], ["H", 0.6667, 0.1667, 0.2617], ["H", 0.8333, 0.5, 0.2617], ["H", 0.0, 0.8333, 0.2617], ["H", 0.0, 0.3333, 0.2617], ["O", 0.6212, 0.9044, 0.7069], ["O", 0.3458, 0.343, 0.9148], ["O", 0.1966, 0.2595, 0.7016], ["Nb", 0.5078, 0.1733, 0.6738], ["O", 0.3136, 0.6373, 0.8607], ["O", 0.8177, 0.6623, 0.6448], ["O", 0.8213, 0.497, 0.693], ["O", 0.3506, 0.1659, 0.9637], ["O", 0.0285, 0.8332, 0.8117], ["O", 0.1675, 0.8219, 0.8673], ["O", 0.5512, 0.029, 0.8644], ["Nb", 0.1779, 0.4392, 0.7146], ["O", 0.3256, 0.0734, 0.8281], ["O", 0.9037, 0.0193, 0.7095], ["Nb", 0.8382, 0.5158, 0.8486], ["O", 0.6986, 0.3411, 0.8597], ["Mg", 0.9961, 0.1886, 0.8369], ["Nb", 0.8562, 0.5243, 0.9345], ["O", 0.3524, 0.182, 0.6471], ["O", 0.3614, 0.5313, 0.6948], ["O", 0.8382, 0.5539, 0.8081], ["O", 0.13, 0.9655, 0.7037], ["Nb", 0.2628, 0.9836, 0.7384], ["O", 0.0116, 0.6512, 0.9127], ["Nb", 0.8862, 0.3748, 0.6753], ["Nb", 0.4918, 0.7371, 0.68], ["O", 0.4256, 0.3743, 0.8153], ["O", 0.0139, 0.5258, 0.8601], ["O", 0.1003, 0.3184, 0.7527], ["Nb", 0.1719, 0.6457, 0.8861], ["O", 0.9765, 0.4872, 0.9643], ["O", 0.1878, 0.3297, 0.8571], ["Nb", 0.4996, 0.3454, 0.9342], ["O", 0.9863, 0.1659, 0.9126], ["O", 0.5078, 0.6831, 0.9156], ["Nb", 0.6698, 0.6865, 0.8878], ["O", 0.0888, 0.5281, 0.6946], ["O", 0.8253, 0.3514, 0.9163], ["Nb", 0.0093, 0.6763, 0.7819], ["O", 0.3381, 0.8394, 0.9147], ["Mg", 0.1652, 0.1914, 0.8929], ["O", 0.6685, 0.9989, 0.9178], ["Nb", 0.854, 0.0098, 0.9351], ["O", 0.6655, 0.859, 0.9645], ["O", 0.487, 0.1722, 0.9171], ["O", 0.1912, 0.0297, 0.9104], ["Nb", 0.1378, 0.9407, 0.8428], ["O", 0.358, 0.9069, 0.7559], ["O", 0.1692, 0.8353, 0.6457], ["O", 0.3416, 0.669, 0.6447], ["O", 0.2954, 0.527, 0.8028], ["O", 0.8492, 0.2134, 0.6467], ["Mg", 0.3255, 0.5021, 0.938], ["O", 0.4785, 0.4761, 0.9642], ["O", 0.5213, 0.352, 0.689], ["Nb", 0.431, 0.219, 0.7997], ["O", 0.6452, 0.6654, 0.6951], ["O", 0.5157, 0.5092, 0.645], ["O", 0.1687, 0.5143, 0.9131], ["O", 0.0044, 0.0077, 0.6468], ["Nb", 0.3039, 0.9939, 0.9334], ["Mg", 0.3487, 0.3637, 0.6691], ["Nb", 0.7652, 0.0881, 0.7158], ["O", 0.1635, 0.3567, 0.9633], ["O", 0.0014, 0.5109, 0.6438], ["O", 0.6086, 0.2403, 0.796], ["O", 0.3122, 0.1434, 0.7644], ["O", 0.0596, 0.0532, 0.8561], ["O", 0.8157, 0.6609, 0.8675], ["Mg", 0.1894, 0.6942, 0.6669], ["O", 0.5083, 0.5382, 0.8648], ["Mg", 0.3689, 0.7508, 0.7755], ["O", 0.4794, 0.9796, 0.9637], ["Mg", 0.9985, 0.3405, 0.9372], ["O", 0.9762, 0.9942, 0.9642], ["O", 0.7528, 0.1149, 0.7547], ["Nb", 0.6834, 0.5429, 0.675], ["O", 0.8077, 0.8377, 0.9139], ["O", 0.6341, 0.8296, 0.6469], ["O", 0.8493, 0.1635, 0.9635], ["O", 0.1804, 0.866, 0.9639], ["Mg", 0.7799, 0.2134, 0.7923], ["Nb", 0.1124, 0.4542, 0.7794], ["O", 0.7898, 0.0856, 0.8252], ["O", 0.1701, 0.6786, 0.7959], ["Nb", 0.6132, 0.9391, 0.8396], ["Nb", 0.0633, 0.074, 0.6863], ["O", 0.6797, 0.3448, 0.6458], ["O", 0.177, 0.3282, 0.6462], ["O", 0.3637, 0.7847, 0.6935], ["O", 0.3626, 0.6789, 0.964], ["O", 0.9503, 0.2797, 0.7037], ["O", 0.6714, 0.8251, 0.8624], ["O", 0.9892, 0.3304, 0.809], ["O", 0.0693, 0.8162, 0.7523], ["O", 0.9638, 0.494, 0.7637], ["Nb", 0.343, 0.4897, 0.8413], ["Nb", 0.5046, 0.8398, 0.9348], ["O", 0.4015, 0.0698, 0.7065], ["O", 0.2573, 0.5835, 0.7461], ["O", 0.5007, 0.8453, 0.8078], ["O", 0.6903, 0.2034, 0.6939], ["O", 0.5043, 0.0349, 0.6457], ["Mg", 0.656, 0.1918, 0.8928], ["O", 0.6656, 0.5065, 0.9156], ["O", 0.8434, 0.6544, 0.9643], ["O", 0.6597, 0.3565, 0.964]]}, "structure_after_r2scan": {"lattice_angstrom": [[9.228, 5.328, 0.0], [-9.228, 5.328, 0.0], [0.0, 0.0, 44.987]], "sites_fractional": [["Si", 0.0024, 0.5029, 0.6071], ["Si", 0.1682, 0.8345, 0.6105], ["Si", 0.002, 0.0017, 0.61], ["Si", 0.1697, 0.3358, 0.6102], ["Si", 0.3366, 0.6671, 0.608], ["Si", 0.3355, 0.1671, 0.6094], ["Si", 0.504, 0.5033, 0.6081], ["Si", 0.6623, 0.8345, 0.6106], ["Si", 0.5005, 0.0048, 0.6085], ["Si", 0.6703, 0.3357, 0.6083], ["Si", 0.8332, 0.6687, 0.6085], ["Si", 0.8374, 0.1757, 0.6099], ["C", 0.1695, 0.6686, 0.5949], ["C", 0.3334, 0.0015, 0.5952], ["C", 0.1684, 0.1672, 0.5959], ["C", 0.3365, 0.5009, 0.5948], ["C", 0.5004, 0.8376, 0.5952], ["C", 0.5023, 0.3346, 0.5953], ["C", 0.6681, 0.6714, 0.5951], ["C", 0.8335, 0.003, 0.5978], ["C", 0.6691, 0.1692, 0.595], ["C", 0.8346, 0.5025, 0.5946], ["C", 0.0008, 0.8351, 0.596], ["C", 0.0036, 0.3363, 0.5949], ["Si", 0.1673, 0.6671, 0.5532], ["Si", 0.3329, 0.0, 0.5534], ["Si", 0.167, 0.1665, 0.5537], ["Si", 0.3336, 0.4998, 0.5532], ["Si", 0.5001, 0.8342, 0.5533], ["Si", 0.5002, 0.3331, 0.5532], ["Si", 0.6667, 0.6678, 0.5532], ["Si", 0.8331, 0.0004, 0.5542], ["Si", 0.6671, 0.167, 0.5532], ["Si", 0.8332, 0.5002, 0.5529], ["Si", 0.0002, 0.8337, 0.5537], ["Si", 0.0008, 0.3336, 0.5532], ["C", 0.1667, 0.5, 0.5393], ["C", 0.3333, 0.8333, 0.5393], ["C", 0.1667, 1.0, 0.5393], ["C", 0.3333, 0.3333, 0.5393], ["C", 0.5, 0.6667, 0.5393], ["C", 0.5, 0.1667, 0.5393], ["C", 0.6667, 0.5, 0.5393], ["C", 0.8333, 0.8333, 0.5393], ["C", 0.6667, 1.0, 0.5393], ["C", 0.8333, 0.3333, 0.5393], ["C", 0.0, 0.6667, 0.5393], ["C", 0.0, 0.1667, 0.5393], ["Si", 0.1667, 0.5, 0.4972], ["Si", 0.3333, 0.8333, 0.4972], ["Si", 0.1667, 1.0, 0.4972], ["Si", 0.3333, 0.3333, 0.4972], ["Si", 0.5, 0.6667, 0.4972], ["Si", 0.5, 0.1667, 0.4972], ["Si", 0.6667, 0.5, 0.4972], ["Si", 0.8333, 0.8333, 0.4972], ["Si", 0.6667, 1.0, 0.4972], ["Si", 0.8333, 0.3333, 0.4972], ["Si", 0.0, 0.6667, 0.4972], ["Si", 0.0, 0.1667, 0.4972], ["C", 0.1667, 0.6667, 0.4832], ["C", 0.3333, 0.0, 0.4832], ["C", 0.1667, 0.1667, 0.4832], ["C", 0.3333, 0.5, 0.4832], ["C", 0.5, 0.8333, 0.4832], ["C", 0.5, 0.3333, 0.4832], ["C", 0.6667, 0.6667, 0.4832], ["C", 0.8333, 0.0, 0.4832], ["C", 0.6667, 0.1667, 0.4832], ["C", 0.8333, 0.5, 0.4832], ["C", 0.0, 0.8333, 0.4832], ["C", 0.0, 0.3333, 0.4832], ["Si", 0.1667, 0.6667, 0.4412], ["Si", 0.3333, 0.0, 0.4412], ["Si", 0.1667, 0.1667, 0.4412], ["Si", 0.3333, 0.5, 0.4412], ["Si", 0.5, 0.8333, 0.4412], ["Si", 0.5, 0.3333, 0.4412], ["Si", 0.6667, 0.6667, 0.4412], ["Si", 0.8333, 0.0, 0.4412], ["Si", 0.6667, 0.1667, 0.4412], ["Si", 0.8333, 0.5, 0.4412], ["Si", 0.0, 0.8333, 0.4412], ["Si", 0.0, 0.3333, 0.4412], ["C", 1.0, 0.5, 0.4274], ["C", 0.1667, 0.8333, 0.4274], ["C", 0.0, 0.0, 0.4274], ["C", 0.1667, 0.3333, 0.4274], ["C", 0.3333, 0.6667, 0.4274], ["C", 0.3333, 0.1667, 0.4274], ["C", 0.5, 0.5, 0.4274], ["C", 0.6667, 0.8333, 0.4274], ["C", 0.5, 1.0, 0.4274], ["C", 0.6667, 0.3333, 0.4274], ["C", 0.8333, 0.6667, 0.4274], ["C", 0.8333, 0.1667, 0.4274], ["Si", 1.0, 0.5, 0.3853], ["Si", 0.1667, 0.8333, 0.3853], ["Si", 0.0, 0.0, 0.3853], ["Si", 0.1667, 0.3333, 0.3853], ["Si", 0.3333, 0.6667, 0.3853], ["Si", 0.3333, 0.1667, 0.3853], ["Si", 0.5, 0.5, 0.3853], ["Si", 0.6667, 0.8333, 0.3853], ["Si", 0.5, 1.0, 0.3853], ["Si", 0.6667, 0.3333, 0.3853], ["Si", 0.8333, 0.6667, 0.3853], ["Si", 0.8333, 0.1667, 0.3853], ["C", 0.1667, 0.6667, 0.3713], ["C", 0.3333, 0.0, 0.3713], ["C", 0.1667, 0.1667, 0.3713], ["C", 0.3333, 0.5, 0.3713], ["C", 0.5, 0.8333, 0.3713], ["C", 0.5, 0.3333, 0.3713], ["C", 0.6667, 0.6667, 0.3713], ["C", 0.8333, 0.0, 0.3713], ["C", 0.6667, 0.1667, 0.3713], ["C", 0.8333, 0.5, 0.3713], ["C", 0.0, 0.8333, 0.3713], ["C", 0.0, 0.3333, 0.3713], ["H", 0.1667, 0.6667, 0.3475], ["H", 0.3333, 0.0, 0.3475], ["H", 0.1667, 0.1667, 0.3475], ["H", 0.3333, 0.5, 0.3475], ["H", 0.5, 0.8333, 0.3475], ["H", 0.5, 0.3333, 0.3475], ["H", 0.6667, 0.6667, 0.3475], ["H", 0.8333, 0.0, 0.3475], ["H", 0.6667, 0.1667, 0.3475], ["H", 0.8333, 0.5, 0.3475], ["H", 0.0, 0.8333, 0.3475], ["H", 0.0, 0.3333, 0.3475], ["Si", 0.9945, 0.4946, 0.0006], ["Si", 0.1653, 0.8337, 0.0003], ["Si", 0.9955, 0.9958, 0.0005], ["Si", 0.1636, 0.333, 0.9991], ["Si", 0.3354, 0.6648, 0.0003], ["Si", 0.3328, 0.1629, 0.0005], ["Si", 0.4948, 0.4933, 0.0003], ["Si", 0.6647, 0.833, 0.0009], ["Si", 0.4955, 0.9946, 0.9999], ["Si", 0.664, 0.3333, 0.0002], ["Si", 0.8329, 0.6619, 0.9996], ["Si", 0.8333, 0.1629, 0.9996], ["C", 0.1654, 0.6646, 0.0124], ["C", 0.3321, 0.9977, 0.0145], ["C", 0.165, 0.1645, 0.0126], ["C", 0.3313, 0.4974, 0.0142], ["C", 0.4987, 0.8318, 0.0147], ["C", 0.4972, 0.3297, 0.0146], ["C", 0.6646, 0.6637, 0.0124], ["C", 0.8313, 0.9975, 0.0148], ["C", 0.6647, 0.1641, 0.0122], ["C", 0.8309, 0.497, 0.0148], ["C", 0.9978, 0.8307, 0.0138], ["C", 0.9973, 0.3303, 0.0142], ["Si", 0.1664, 0.6662, 0.0555], ["Si", 0.3332, 0.9997, 0.0562], ["Si", 0.1664, 0.1664, 0.0554], ["Si", 0.3328, 0.4994, 0.0559], ["Si", 0.4998, 0.8331, 0.0563], ["Si", 0.4994, 0.3326, 0.0562], ["Si", 0.6662, 0.666, 0.0555], ["Si", 0.833, 0.9997, 0.0563], ["Si", 0.6664, 0.1662, 0.0553], ["Si", 0.8327, 0.4993, 0.0562], ["Si", 0.9995, 0.8327, 0.0559], ["Si", 0.9993, 0.3326, 0.0559], ["C", 0.1667, 0.5, 0.0698], ["C", 0.3333, 0.8333, 0.0698], ["C", 0.1667, 1.0, 0.0698], ["C", 0.3333, 0.3333, 0.0698], ["C", 0.5, 0.6667, 0.0698], ["C", 0.5, 0.1667, 0.0698], ["C", 0.6667, 0.5, 0.0698], ["C", 0.8333, 0.8333, 0.0698], ["C", 0.6667, 1.0, 0.0698], ["C", 0.8333, 0.3333, 0.0698], ["C", 0.0, 0.6667, 0.0698], ["C", 0.0, 0.1667, 0.0698], ["Si", 0.1667, 0.5, 0.1119], ["Si", 0.3333, 0.8333, 0.1119], ["Si", 0.1667, 1.0, 0.1119], ["Si", 0.3333, 0.3333, 0.1119], ["Si", 0.5, 0.6667, 0.1119], ["Si", 0.5, 0.1667, 0.1119], ["Si", 0.6667, 0.5, 0.1119], ["Si", 0.8333, 0.8333, 0.1119], ["Si", 0.6667, 1.0, 0.1119], ["Si", 0.8333, 0.3333, 0.1119], ["Si", 0.0, 0.6667, 0.1119], ["Si", 0.0, 0.1667, 0.1119], ["C", 0.1667, 0.6667, 0.126], ["C", 0.3333, 0.0, 0.126], ["C", 0.1667, 0.1667, 0.126], ["C", 0.3333, 0.5, 0.126], ["C", 0.5, 0.8333, 0.126], ["C", 0.5, 0.3333, 0.126], ["C", 0.6667, 0.6667, 0.126], ["C", 0.8333, 0.0, 0.126], ["C", 0.6667, 0.1667, 0.126], ["C", 0.8333, 0.5, 0.126], ["C", 0.0, 0.8333, 0.126], ["C", 0.0, 0.3333, 0.126], ["Si", 0.1667, 0.6667, 0.1679], ["Si", 0.3333, 0.0, 0.1679], ["Si", 0.1667, 0.1667, 0.1679], ["Si", 0.3333, 0.5, 0.1679], ["Si", 0.5, 0.8333, 0.1679], ["Si", 0.5, 0.3333, 0.1679], ["Si", 0.6667, 0.6667, 0.1679], ["Si", 0.8333, 0.0, 0.1679], ["Si", 0.6667, 0.1667, 0.1679], ["Si", 0.8333, 0.5, 0.1679], ["Si", 0.0, 0.8333, 0.1679], ["Si", 0.0, 0.3333, 0.1679], ["C", 1.0, 0.5, 0.1818], ["C", 0.1667, 0.8333, 0.1818], ["C", 0.0, 0.0, 0.1818], ["C", 0.1667, 0.3333, 0.1818], ["C", 0.3333, 0.6667, 0.1818], ["C", 0.3333, 0.1667, 0.1818], ["C", 0.5, 0.5, 0.1818], ["C", 0.6667, 0.8333, 0.1818], ["C", 0.5, 1.0, 0.1818], ["C", 0.6667, 0.3333, 0.1818], ["C", 0.8333, 0.6667, 0.1818], ["C", 0.8333, 0.1667, 0.1818], ["Si", 1.0, 0.5, 0.2239], ["Si", 0.1667, 0.8333, 0.2239], ["Si", 0.0, 0.0, 0.2239], ["Si", 0.1667, 0.3333, 0.2239], ["Si", 0.3333, 0.6667, 0.2239], ["Si", 0.3333, 0.1667, 0.2239], ["Si", 0.5, 0.5, 0.2239], ["Si", 0.6667, 0.8333, 0.2239], ["Si", 0.5, 1.0, 0.2239], ["Si", 0.6667, 0.3333, 0.2239], ["Si", 0.8333, 0.6667, 0.2239], ["Si", 0.8333, 0.1667, 0.2239], ["C", 0.1667, 0.6667, 0.2379], ["C", 0.3333, 0.0, 0.2379], ["C", 0.1667, 0.1667, 0.2379], ["C", 0.3333, 0.5, 0.2379], ["C", 0.5, 0.8333, 0.2379], ["C", 0.5, 0.3333, 0.2379], ["C", 0.6667, 0.6667, 0.2379], ["C", 0.8333, 0.0, 0.2379], ["C", 0.6667, 0.1667, 0.2379], ["C", 0.8333, 0.5, 0.2379], ["C", 0.0, 0.8333, 0.2379], ["C", 0.0, 0.3333, 0.2379], ["H", 0.1667, 0.6667, 0.2617], ["H", 0.3333, 0.0, 0.2617], ["H", 0.1667, 0.1667, 0.2617], ["H", 0.3333, 0.5, 0.2617], ["H", 0.5, 0.8333, 0.2617], ["H", 0.5, 0.3333, 0.2617], ["H", 0.6667, 0.6667, 0.2617], ["H", 0.8333, 0.0, 0.2617], ["H", 0.6667, 0.1667, 0.2617], ["H", 0.8333, 0.5, 0.2617], ["H", 0.0, 0.8333, 0.2617], ["H", 0.0, 0.3333, 0.2617], ["O", 0.6196, 0.8968, 0.7053], ["O", 0.3417, 0.3295, 0.9149], ["O", 0.1888, 0.233, 0.6993], ["Nb", 0.5072, 0.1652, 0.6735], ["O", 0.3071, 0.614, 0.8602], ["O", 0.8144, 0.6557, 0.6448], ["O", 0.8183, 0.4869, 0.6923], ["O", 0.3476, 0.1574, 0.9635], ["O", 0.0107, 0.7948, 0.8129], ["O", 0.1569, 0.7929, 0.8674], ["O", 0.5341, 0.0058, 0.8651], ["Nb", 0.1738, 0.4192, 0.7129], ["O", 0.3035, 0.0345, 0.8272], ["O", 0.8997, 0.0033, 0.7096], ["Nb", 0.8348, 0.4913, 0.852], ["O", 0.6905, 0.3174, 0.8614], ["Mg", 0.9859, 0.1631, 0.8391], ["Nb", 0.8518, 0.5118, 0.935], ["O", 0.3525, 0.1753, 0.6466], ["O", 0.3555, 0.5126, 0.6939], ["O", 0.8364, 0.5117, 0.8114], ["O", 0.119, 0.9293, 0.7053], ["Nb", 0.2635, 0.9578, 0.7377], ["O", 0.0019, 0.6298, 0.9111], ["Nb", 0.8845, 0.3654, 0.6745], ["Nb", 0.4898, 0.7237, 0.6788], ["O", 0.4129, 0.3412, 0.8166], ["O", 0.0106, 0.4938, 0.8611], ["O", 0.0983, 0.294, 0.7507], ["Nb", 0.1702, 0.6246, 0.8855], ["O", 0.9748, 0.479, 0.9642], ["O", 0.1826, 0.306, 0.8577], ["Nb", 0.4953, 0.3333, 0.9346], ["O", 0.9798, 0.1517, 0.9119], ["O", 0.5042, 0.6721, 0.9154], ["Nb", 0.6666, 0.6721, 0.8877], ["O", 0.0881, 0.515, 0.6943], ["O", 0.8187, 0.3377, 0.9167], ["Nb", 0.0043, 0.6438, 0.7829], ["O", 0.3359, 0.8286, 0.9149], ["Mg", 0.161, 0.1732, 0.8935], ["O", 0.6638, 0.9893, 0.9175], ["Nb", 0.8501, 0.999, 0.9354], ["O", 0.6633, 0.8515, 0.9642], ["O", 0.4837, 0.1611, 0.9174], ["O", 0.1901, 0.0129, 0.9094], ["Nb", 0.1188, 0.9082, 0.8436], ["O", 0.3601, 0.8805, 0.754], ["O", 0.1702, 0.83, 0.6458], ["O", 0.342, 0.6645, 0.6443], ["O", 0.3001, 0.5068, 0.8024], ["O", 0.8468, 0.2101, 0.6459], ["Mg", 0.3229, 0.4901, 0.9386], ["O", 0.4754, 0.4676, 0.964], ["O", 0.5182, 0.3427, 0.6886], ["Nb", 0.4201, 0.1861, 0.8007], ["O", 0.6412, 0.655, 0.6953], ["O", 0.5138, 0.5034, 0.6449], ["O", 0.1664, 0.4992, 0.9139], ["O", 0.0057, 0.0028, 0.647], ["Nb", 0.302, 0.9812, 0.934], ["Mg", 0.3434, 0.348, 0.6675], ["Nb", 0.7631, 0.0768, 0.7157], ["O", 0.1604, 0.3464, 0.9634], ["O", 0.0004, 0.5063, 0.6439], ["O", 0.5971, 0.2083, 0.7973], ["O", 0.3105, 0.1154, 0.7647], ["O", 0.046, 0.0256, 0.8564], ["O", 0.8096, 0.6459, 0.8671], ["Mg", 0.1879, 0.6851, 0.6666], ["O", 0.5049, 0.5212, 0.8646], ["Mg", 0.3659, 0.725, 0.7756], ["O", 0.4754, 0.971, 0.9634], ["Mg", 0.9957, 0.3297, 0.9377], ["O", 0.9744, 0.9864, 0.964], ["O", 0.7525, 0.1013, 0.7548], ["Nb", 0.6805, 0.5339, 0.6745], ["O", 0.8022, 0.8272, 0.9135], ["O", 0.6337, 0.8231, 0.6467], ["O", 0.8466, 0.1547, 0.9632], ["O", 0.1751, 0.8565, 0.9638], ["Mg", 0.7812, 0.2017, 0.7926], ["Nb", 0.1131, 0.426, 0.7785], ["O", 0.7796, 0.0753, 0.8274], ["O", 0.1674, 0.6504, 0.7959], ["Nb", 0.6028, 0.923, 0.8402], ["Nb", 0.0577, 0.0432, 0.6872], ["O", 0.6767, 0.3377, 0.6457], ["O", 0.1782, 0.3344, 0.6456], ["O", 0.3616, 0.768, 0.6939], ["O", 0.3612, 0.671, 0.9639], ["O", 0.9468, 0.2648, 0.7024], ["O", 0.6628, 0.8058, 0.8617], ["O", 0.999, 0.2973, 0.8081], ["O", 0.0726, 0.7844, 0.7541], ["O", 0.9545, 0.4578, 0.7655], ["Nb", 0.3387, 0.4617, 0.8409], ["Nb", 0.5007, 0.8274, 0.9351], ["O", 0.3958, 0.0566, 0.7059], ["O", 0.2522, 0.5591, 0.7456], ["O", 0.494, 0.8311, 0.808], ["O", 0.6876, 0.1927, 0.6937], ["O", 0.5037, 0.0298, 0.6452], ["Mg", 0.6493, 0.1671, 0.8947], ["O", 0.6609, 0.4946, 0.9153], ["O", 0.8428, 0.6478, 0.9637], ["O", 0.6573, 0.3495, 0.9639]]}, "definitions": "The barrier for holes is the channel's valence edge less the insulator's, and that for electrons is the insulator's conduction edge less the channel's. By our own rule, the glass's valence edge passes over one filled level for every 20 anions, which in oxides usually puts it 0.2 to 0.7 eV under the highest, and with nitrogen can put it further. Its conduction edge passes over up to as many empty levels that are spread over fewer than ten atoms.", "run_times": ["r²SCAN and HSE06 on the channel's crystal (8 atoms): 8 s on 16 vCPUs (Intel Xeon).", "melt, quench and vibrations of the glass with PET-MAD, 6 runs (104 atoms): 2,151 to 2,569 s each on 4 vCPUs (AMD EPYC).", "r²SCAN relaxation of the glass in the DFT code, 6 runs (104 atoms): 253 to 961 s each on 16 vCPUs (AMD EPYC, Intel Xeon).", "levels of the glass in the DFT code, once with HSE06 and twice with dielectric-dependent PBE0, 6 runs (104 atoms): 271 to 392 s each on 16 vCPUs (AMD EPYC).", "melt and quench of the insulator on the channel with PET-MAD, 10 runs (275 atoms): 616 to 1,737 s each on 16 vCPUs (AMD EPYC, Intel Xeon).", "r²SCAN relaxation of the stack in the DFT code, 10 runs (371 atoms): 213 to 599 s each on 16 vCPUs (AMD EPYC, Intel Xeon)."]}